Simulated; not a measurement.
{"formula": "MnFe2Co", "space_group": "I4/mmm", "property": "relaxed structure and formation energy", "method": {"name": "r²SCAN", "program": "dft", "known_error": "On magnetic metals in our tests, it missed measured formation enthalpies by 0.08 eV per atom and volumes by 2% on average. Its competing phases and elements may have used one too. Put on one zero, their energies agreed within 0.13 meV per atom in nine of ten, but about one magnetic run in fifty ended in another state."}, "notes": ["A learned potential took the relaxation's first steps, and DFT finished it. No distortion of lower symmetry was looked for, except any that an order of spins or orbitals brings, so the crystal may be unstable against one.", "The hull is built from a list of measured and predicted phases of these elements, in the same method. Most of those were relaxed by a learned potential and then loosely by DFT, which in a few left the potential's cell as it was.", "In our tests the cohesive energies of 22 transition metals missed by 0.4 eV per atom on average, and a compound carries its elements' errors in proportion.", "The states at the Fermi level are averaged over about 0.1 eV.", "The formation energy is relative to antiferromagnetic δ-Mn (lower in r²SCAN than its usual form), ferromagnetic bcc Fe and ferromagnetic fcc Co (lower in r²SCAN than its usual form).", "Our list of phases has no other structure of this formula, so none was compared.", "r²SCAN puts the magnetic metals Cr, Fe and Co too low in energy beside many of their compounds, so one that has been made can seem unstable, most of all where that element is among its competing phases. In our tests, the formation energies of CoSb, Co₂P, Zr₂Co, HfCo₂, FeGe, FeSi and Cr₃Si lay about 0.1 to 0.2 eV per atom above measured ones, but those of Pt's alloys with Cr or Fe (CrPt₃, FePt, FePt₃ and Fe₃Pt) lay about as far below.", "r²SCAN can give a metal moments that are too large, or that the real one lacks, and can choose the wrong order."], "values": {"formation_energy_eV_per_atom": 0.042, "energy_above_hull_meV_per_atom": 195, "cohesive_energy_eV_per_atom": 4.28, "band_gap_eV": 0.0, "states_at_fermi_level_per_eV_per_atom": 0.53, "unenhanced_sommerfeld_coefficient_mJ_per_K2_per_mol_of_atoms": 1.24, "density_g_per_cm3": 7.98, "volume_Å3_per_atom": 11.74, "magnetic_order": "ferrimagnetic", "kind_of_order_is_decided_in_this_method": true, "net_moment_μB_per_formula_unit": 2.77, "dimensions_of_bonding": 3, "is_polar": false, "nearest_neighbours_Å": {"Fe–Fe": 2.54, "Mn–Co": 2.54}, "neighbours": {"Mn": "4 Co at 2.54 Å and 8 Fe at 2.56 Å [cuboctahedron]", "Fe": "4 Fe at 2.54 Å, 4 Mn at 2.56 Å and 4 Co at 2.56 Å [cuboctahedron]", "Co": "4 Mn at 2.54 Å and 8 Fe at 2.56 Å [cuboctahedron]"}, "shortest_distances_of_other_pairs_Å": {"Mn–Mn": 3.59, "Co–Co": 3.59}, "lowest_mixture_of_other_formulas": [{"formula": "Fe4Co", "space_group": "I4/mmm", "share_of_atoms": 0.625, "formation_energy_eV_per_atom": -0.109, "structure_is_from": "Alexandria"}, {"formula": "Mn2Co", "space_group": "I4/mmm", "share_of_atoms": 0.375, "formation_energy_eV_per_atom": -0.227, "structure_is_from": "our own calculations"}], "energy_above_that_mixture_meV_per_atom": 195}, "structure": {"cell": {"a": 3.59, "c": 7.286}, "sites": [["Mn", "2a", 0, 0, 0], ["Fe", "4d", 0, 0.5, 0.25], ["Co", "2b", 0, 0, 0.5]], "relaxed_in": "r²SCAN", "before_relaxation": {"source": "a calculated one from the Alexandria database", "space_group": "I4/mmm", "cell": {"a": 3.55, "c": 7.147}, "sites": [["Mn", "2a", 0, 0, 0], ["Fe", "4d", 0, 0.5, 0.25], ["Co", "2b", 0, 0, 0.5]]}}, "run_times": {"relaxation_and_ground_state": ["The learned potential PET-OMat, first guess at the structure, which DFT may not use (4 atoms): 11 s on 4 vCPUs (Intel Xeon).", "r²SCAN single point, 16 runs (spin-polarised): from 3 s (4 atoms, 200 k-points) to 59 s (8 atoms, 432 k-points, light settings) on 4 vCPUs, summing to 4.5 min.", "r²SCAN relaxation, 10 runs (spin-polarised): from 10 s (4 atoms, 864 k-points, 2 steps) to 63 s (4 atoms, 4,500 k-points, 6 steps) on 4 vCPUs, summing to 4.4 min.", "r²SCAN single point, 6 runs (spin-polarised, light settings): from 61 s (4 atoms, 864 k-points) to 4.8 min (8 atoms, 432 k-points) on 4 vCPUs, summing to 14 min.", "r²SCAN relaxation, with its SCF unconverged (8 atoms, 384 k-points, spin-polarised, 1 step): 8.8 min on 4 vCPUs (Intel Xeon 6975P-C).", "r²SCAN relaxation (8 atoms, 384 k-points, spin-polarised, 22 steps): 36 min on 16 vCPUs (Intel Xeon).", "r²SCAN single point with band energies (4 atoms, 4,500 k-points, bands at 392 k-points, spin-polarised): 39 s on 4 vCPUs (Intel Xeon).", "Together these used 12 vCPU-hours."]}}